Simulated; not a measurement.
{"formula": "BaNiO3", "space_group": "P6_3/mmc", "property": "point defect", "of": {"defect": "interstitial H"}, "method": {"name": "HSE06 supercell at one k-point, with the atoms held where r²SCAN left them after a search in PBEsol, and corrected for its size", "program": "VASP 6.6.1, with our DFT code for the band gap and the permittivities, and pydefect 0.10.1 for the correction", "known_error": "This sort of defect wasn't checked systematically, but donors' levels deeper than 0.1 eV were 0.3 eV from measured ones on average, and anion vacancies' 0.5 eV."}, "notes": ["Charges from +1 to −1 were calculated, in a supercell of 60 atoms whose images lie 9.6 Å apart. There, at one mean-value k-point, away from Γ, VASP relaxed twelve defect structures with PBEsol, and then, with r²SCAN, the best at each charge that the defect held. A relaxation stops, often at its first step in the second functional, once it is predicted to gain under 4 meV more in the first or 8 meV in the second, and that gain is counted. One that runs out of steps may have up to 50 meV left. The size correction (after Kumagai and Oba) uses a static permittivity of 12 to 103 by axis.", "Only its likeliest places were calculated, so a lower one may have been missed. Only the nearest neighbours are listed, so longer bonds may be left out. The host's Ni may turn high-spin beside a defect, which wasn't sought, so lower states may have been missed.", "In such a compound of Ni, HSE06's gap may be too wide as well as too narrow, and the levels' depths err with it.", "The remaining notes are on the crystal's structure and ground state.", "The gap in r²SCAN is typically 20 to 30% too narrow, by our tests."], "caution": "Some of these results are doubtful; see the notes after them.", "structure": {"cell": {"a": 5.65, "c": 4.779}, "sites": [["Ba", "2c", "1/3", "2/3", 0.25], ["Ni", "2a", 0, 0, 0], ["O", "6h", 0.8533, 0.7066, 0.25]], "relaxed_in": "r²SCAN", "starting_structure": "a measured one from the Crystallography Open Database"}, "values": {"host_band_gap_eV": 3.25, "stable_charges": null, "transition_levels": [{"charges": "+1/0", "above_valence_band_eV": null, "below_conduction_band_eV": null}, {"charges": "0/-1", "above_valence_band_eV": null, "below_conduction_band_eV": null}]}, "ground_state": {"method": "r²SCAN", "program": "our DFT code", "energy_above_hull_meV_per_atom": 0, "magnetic_order": "none"}, "notes_on_the_results": {"notes": ["VASP then ran HSE06 on three of the defect's structures and on the perfect cell, with the atoms held. Those are the states that were stable in r²SCAN or might become so, and the hybrid hasn't tested any other charge. The valence-band top is the perfect cell's highest level, moved by r²SCAN's step from its k-point to the true top, and the gap of 3.3 eV is HSE06's by our DFT code.", "In a hybrid, at least one of this crystal's defects came out stable throughout the gap with its spin spread over many atoms. So the host's own atoms probably take moments in any cell that has spin, which then lies far too low beside those that were run without it. No charge or level here is settled.", "As the Fermi level rises through the gap, the defect's charge seems to go from +1 to 0, then −1. (+1/0) isn't settled, and came out 1.89 eV above the valence-band top and 1.36 eV below the conduction-band bottom. (0/−1) isn't settled, and came out 3.24 eV above the valence-band top and 0.01 eV below the conduction-band bottom.", "Counting from the valence-band top, the study from r²SCAN's energies, in the same gap, has (+1/0) at 2.42 eV; (0/−1) at 3.07 eV.", "At a charge of +1, it has 1 O at 0.99 Å. At a charge of 0, with one unpaired electron and 73% of the atoms' spin on one Ni, it has 1 O at 0.97 Å. At a charge of −1, it has 1 O at 0.98 Å.", "At a charge of −1, HSE06 leaves a force of 1.2 eV/Å, net of any in the perfect cell, on an atom, so that state might gain up to some tenths of an eV by relaxing."]}, "run_times": {"this_property": ["Our DFT code, r²SCAN single point (10 atoms, 80 k-points): 6 s on 4 vCPUs (AMD EPYC).", "Our DFT code, HSE06 single point with band energies (10 atoms, 80 k-points, bands at 2 k-points): 32 s on 16 vCPUs (AMD EPYC).", "Our DFT code, r²SCAN single point with band energies (10 atoms, 150 k-points, bands at 4 k-points): 6 s on 4 vCPUs (AMD EPYC).", "Our DFT code, r²SCAN DFPT Γ-point phonons, permittivity and Born charges with their ground state (10 atoms, 150 k-points, further k-points of its own for the field's response): 18 s on 16 vCPUs (AMD EPYC).", "Our DFT code, r²SCAN DFPT Γ-point phonons with their ground state (10 atoms, 576 k-points): 37 s on 16 vCPUs (AMD EPYC).", "pydefect, finite-size charge corrections, 14 runs: 2 to 3 s each on 4 vCPUs, summing to 38 s.", "Its runs, timed or not, include those on the perfect crystal, and the semilocal search for the defect's structures."]}}